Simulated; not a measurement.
{"formula": "RbC8", "space_group": "Fddd", "property": "relaxed structure and ground state", "method": {"name": "BEEF-vdW", "program": "VASP 6.6.1", "in_general": "The crystal is relaxed with density functional theory in VASP, a plane-wave PAW code, using BEEF-vdW, a nonlocal van der Waals functional that was trained on molecules, solids and surfaces, with spin. DFT starts from a learned potential's guess (PET-MAD or PET-OMat) where that lies near the starting structure, and from the starting structure too where the guess goes far. A few collinear magnetic orders are tried wherever a moment survives, and the relaxation keeps the starting symmetry unless such an order lowers it. All this is at 0 K, for perfectly ordered crystals, without zero-point energy, spin–orbit coupling or a Hubbard U. VASP gives the energies, forces and stresses, and our own optimiser moves the atoms and the cell, with the stress corrected for the finite cutoff."}, "structure": {"origin_choice": 2, "cell": {"a": 4.966, "b": 8.601, "c": 23.511}, "sites": [["Rb", "8a", 0.125, 0.125, 0.125], ["C", "32h", 0.1251, 0.2916, 0], ["C", "32h", 0.125, 0.2917, 0.501]], "relaxed_in": "BEEF-vdW", "starting_structure": "a calculated one from the Alexandria database", "before_relaxation": {"space_group": "Fddd", "origin_choice": 2, "cell": {"a": 4.96, "b": 8.593, "c": 22.802}, "sites": [["Rb", "8a", 0.125, 0.125, 0.125], ["C", "32h", 0.125, 0.2916, 0], ["C", "32h", 0.1249, 0.2917, 0.501]]}}, "values": {"volume_Å3_per_atom": 13.95, "density_g_per_cm3": 2.4, "formation_energy_eV_per_atom": -0.031, "band_gap_eV": 0.0, "magnetic_order": "none"}, "notes_on_the_results": {"notes": ["Relaxed RbC₈: space group Fddd, 18 atoms in the primitive cell, 13.95 Å³ per atom, 2.40 g/cm³", "Neighbours: Rb has 12 C (8 at 3.27 and 4 at 3.29 Å). C1 has 3 C at 1.43 Å and 2 Rb at 3.27 Å. C2 has 3 C at 1.43 Å and 1 Rb at 3.29 Å.", "Formation energy: −0.031 eV per atom, from bcc Rb (space group Im-3m) and graphite (space group P6_3/mmc).", "Magnetism: no moments survive from a start with parallel spins.", "Band gap (BEEF-vdW): none, so it is a metal. The density of states at the Fermi level, averaged over about 0.1 eV, is 0.21 per eV per atom."]}, "run_times": {"this_calculation": ["The learned potential PET-MAD, first guess at the structure, which DFT may not use (18 atoms): 13 s on 4 vCPUs (AMD EPYC).", "VASP, BEEF-vdW single point, 2 runs (18 atoms): 51 s (30 k-points, spin-polarised, light settings) and 2.6 min (225 k-points) on 32 vCPUs (AMD EPYC).", "The learned potential PET-OMat, finite-difference Hessian to precondition DFT's relaxation, 2 runs (18 atoms): 9 to 10 s each on 4 vCPUs (AMD EPYC).", "VASP, BEEF-vdW relaxation, 2 runs (18 atoms, 4 steps): 3.5 min (96 k-points) and 4.2 min (225 k-points) on 32 vCPUs.", "VASP, BEEF-vdW single point with band energies (18 atoms, 225 k-points, bands at 103 k-points): 4.3 min on 32 vCPUs (Intel Xeon).", "Together these used 8.3 vCPU-hours."]}}